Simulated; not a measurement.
{"formula": "Sr3Al2ZrO8", "space_group": "P-3m1", "property": "spin–orbit splittings at the band edges", "method": {"name": "r²SCAN with spin–orbit coupling", "program": "dft", "known_error": "In our tests on 11 semiconductors with no atom heavier than tellurium, r²SCAN's split-off energies were typically 5% under the measured ones (in Carrier and Wei, arXiv:cond-mat/0403409), while its gaps are usually too narrow, and its spin splittings have had only one test against measurement (Sakano et al., arXiv:1205.3005)."}, "notes": ["The bands, and so the gap, were made self-consistent with spin–orbit coupling, with no atom moved.", "The crystal has an inversion, which with time reversal keeps every level twofold, so no band's spins are split.", "The remaining notes are on the crystal's structure and ground state.", "The gap in r²SCAN is typically 20 to 30% too narrow, by our tests."], "structure": {"cell": {"a": 5.635, "c": 7.092}, "sites": [["Sr", "1a", 0, 0, 0], ["Sr", "2d", "1/3", "2/3", 0.3432], ["Al", "2d", "1/3", "2/3", 0.7883], ["Zr", "1b", 0, 0, 0.5], ["O", "2d", "1/3", "2/3", 0.0267], ["O", "6i", 0.17, 0.83, 0.6767]], "relaxed_in": "r²SCAN", "starting_structure": "a calculated one from the Alexandria database"}, "values": {"r²SCAN_gap_without_the_coupling_eV": 4.15, "r²SCAN_gap_with_the_coupling_eV": 4.15, "valence_top_at": "K", "conduction_bottom_at": "Γ", "valence_spin_splitting_meV": 0, "valence_spin_splitting_coefficient_α_eV_Å": 0, "conduction_spin_splitting_meV": 0, "conduction_spin_splitting_coefficient_α_eV_Å": 0}, "ground_state": {"method": "r²SCAN", "program": "dft", "energy_above_hull_meV_per_atom": 71, "magnetic_order": "none"}, "notes_on_the_results": {"notes": ["Without the coupling, neither edge is a threefold level that lies clear of the other bands, so no split-off energy is given."]}, "run_times": {"this_property": ["r²SCAN+SOC single point with band energies (14 atoms, 4×4×4 k-mesh, with a search for the band edges over many further k-points): 10 s on 16 vCPUs (AMD EPYC)."]}}